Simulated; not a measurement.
{"formula": "SrCa2Cu2Ge2", "space_group": "R-3m", "property": "plasma frequency and Fermi velocity", "method": {"name": "r²SCAN", "program": "The DFT code and BoltzTraP2 26.3.1", "known_error": "In our tests on 28 metals, its plasma frequencies missed the measured ones by 13% in the median and were mostly too high, most of all in the magnets Fe and FeSn, at 1.7 and 2.6 times the measured."}, "notes": ["BoltzTraP2 interpolated the bands from 144 irreducible k-points. The sums over the Fermi surface are at 300 K, without spin–orbit coupling. The plasma frequency is Drude's, unscreened. All electrons are taken to have one mean free path λ, which isn't calculated. Correlations that make electrons heavier are left out."], "values": {"plasma_frequency_eV": 2.04, "rms_fermi_velocity_1e5_m_per_s": 3.43, "resistivity_times_mean_free_path_1e-16_ohm_m2": 44.3, "lowest_plasma_frequency_eV": 1.76, "highest_plasma_frequency_eV": 2.17, "resistivity_times_mean_free_path_along_best_axis_1e-16_ohm_m2": 39.3, "resistivity_times_mean_free_path_along_worst_axis_1e-16_ohm_m2": 59.1}, "structure": {"cell": {"a": 4.431, "c": 29.014}, "sites": [["Sr", "3a", 0, 0, 0], ["Ca", "6c", 0, 0, 0.1254], ["Cu", "6c", 0, 0, 0.4083], ["Ge", "6c", 0, 0, 0.2559]], "relaxed_in": "r²SCAN", "starting_structure": "a calculated one from the Alexandria database"}, "ground_state": {"method": "r²SCAN", "program": "dft", "energy_above_hull_meV_per_atom": 60, "magnetic_order": "none"}, "notes_on_the_results": {"notes": ["The plasma frequency is 2.17 eV in the ab plane and 1.76 along c, with a root mean square of 2.04. On their own k-mesh, these sums have 0.32 states per eV and atom at the Fermi level.", "The resistivity times λ is 39.3 × 10⁻¹⁶ Ω m² in the ab plane and 59.1 along c, with a harmonic mean of 44.3."]}, "run_times": {"this_property": ["r²SCAN single point with band energies, 2 runs (7 atoms, 338 k-points): 15 s (bands at 60 k-points) and 22 s (bands at 144 k-points) on 4 vCPUs (AMD EPYC).", "r²SCAN single point with band energies (7 atoms, 338 k-points, bands at 320 k-points): 11 s on 16 vCPUs (AMD EPYC).", "BoltzTraP2, band interpolation and Boltzmann transport, 2 runs (7 atoms, 5 bands): 3 s (60 irreducible k-points) and 3 s (144 irreducible k-points) on 4 vCPUs (AMD EPYC).", "Together these used 5.8 vCPU-minutes."]}}